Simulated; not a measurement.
{"formula": "BaCdPoO", "space_group": "P6_3mc", "property": "relaxed structure and formation energy", "method": {"name": "r²SCAN+rVV10", "program": "our DFT code", "known_error": "On compounds with a large volume per atom in our tests, it missed measured formation enthalpies by 0.06 eV per atom and volumes by 1.7% on average."}, "notes": ["A learned potential took the relaxation's first steps, and DFT finished it. No distortion of lower symmetry was looked for, except any that an order of spins or orbitals brings, so the crystal may be unstable against one.", "The values with spin–orbit coupling rest on a further run, with no atom moved. All the others leave it out. In our tests on six compounds, our DFT code and VASP differed by 0.01 eV per atom on average in the coupling's effect on the formation energy.", "The hull is built from a list of measured and predicted phases of these elements, in the same method. Most of those were relaxed by a learned potential and then loosely by DFT, which in a few left the potential's cell as it was.", "Without spin–orbit coupling, which lowers free atoms of Tl, Pb, Bi and Po, the cohesive energy is too high.", "The density takes Po's mass number as 209.", "Our list of phases has no other structure of this formula, so none was compared.", "Nearly all the compounds of Po from which the hull is built are copies of like elements' compounds, so a missing competing phase is likelier than usual.", "Polonium has no stable isotope, so this crystal is radioactive.", "Its two gaps alone don't show whether spin–orbit coupling has inverted the bands.", "Without spin–orbit coupling, the gap in r²SCAN+rVV10 of a compound of Pb, Bi or Po can be far wider than the real one, as it is in PbTe and Bi₂Te₃.", "With spin–orbit coupling a gap in r²SCAN+rVV10 is usually too narrow, unless the bands are inverted, so it needn't be nearer the real one than the gap without."], "values": {"formation_energy_eV_per_atom": -1.628, "energy_above_hull_meV_per_atom": 0, "cohesive_energy_eV_per_atom": 3.84, "band_gap_eV": 1.22, "gap_is_direct": true, "least_direct_gap_eV": 1.22, "density_g_per_cm3": 6.79, "volume_Å3_per_atom": 29.02, "magnetic_order": "none", "formation_energy_with_spin_orbit_eV_per_atom": -1.58, "band_gap_with_spin_orbit_eV": 0.55, "least_direct_gap_with_spin_orbit_eV": 0.56, "dimensions_of_bonding": 3, "is_polar": true, "nearest_neighbours_Å": {"Cd–O": 2.12, "Ba–O": 2.64, "Cd–Po": 2.88}, "neighbours": {"Ba": "3 O at 2.64 Å [BaO₃, with angles of 116°]", "Cd": "1 O at 2.12 Å and 3 Po at 2.88 Å", "Po": "3 Cd at 2.88 Å", "O": "1 Cd at 2.12 Å and 3 Ba at 2.64 Å [OCdBa₃ tetrahedron, angles 101 to 116°]"}, "shortest_distances_of_other_pairs_Å": {"Ba–Cd": 3.71, "Ba–Po": 3.77}, "lowest_mixture_of_other_formulas": [{"formula": "BaCdO2", "space_group": "Pnma", "share_of_atoms": 0.333, "formation_energy_eV_per_atom": -2.118, "structure_is_from": "the Materials Project"}, {"formula": "CdPo", "space_group": "F-43m", "share_of_atoms": 0.333, "formation_energy_eV_per_atom": -0.304}, {"formula": "Ba2PoO", "space_group": "P4/nmm", "share_of_atoms": 0.333, "formation_energy_eV_per_atom": -2.405, "structure_is_by_analogy": true}], "energy_above_that_mixture_meV_per_atom": -19}, "structure": {"cell": {"a": 4.485, "c": 13.328}, "sites": [["Ba", "2b", "1/3", "2/3", 0], ["Cd", "2a", 0, 0, 0.1988], ["Po", "2b", "1/3", "2/3", 0.2942], ["O", "2a", 0, 0, 0.0395]], "relaxed_in": "r²SCAN+rVV10", "before_relaxation": {"source": "a guess, made by putting other elements into another crystal's structure, with its cell estimated from like compounds, by learned potentials and a fit to DFT's volumes", "space_group": "P6_3mc", "cell": {"a": 4.478, "c": 13.35}, "sites": [["Ba", "2b", "1/3", "2/3", 0], ["Cd", "2a", 0, 0, 0.2016], ["Po", "2b", "1/3", "2/3", 0.2948], ["O", "2a", 0, 0, 0.0416]]}}, "notes_on_the_results": {"notes": ["Through its 3 O, Ba shares corners with 6 Ba (Ba–O–Ba 116°). That count leaves out Cd and Po.", "The strongest bonds, judged by their lengths, form a three-dimensional network only if contacts that aren't among the listed neighbours are counted too, of which the shortest is Ba–Po at 3.77 Å.", "The formation energy is relative to bcc Ba, hcp Cd, simple cubic Po and O₂ molecules.", "The relaxed crystal is itself among the listed phases, one built by analogy with a form of BaCdOTe.", "No moments survive from a start with parallel spins.", "The band gap is direct, at Γ."]}, "run_times": {"relaxation_and_ground_state": ["The learned potential PET-MAD, first guess at the structure, which DFT may not use (8 atoms): 11 s on 4 vCPUs (AMD EPYC).", "Our DFT code, r²SCAN+rVV10 single point, 3 runs (8 atoms): from 18 s (50 k-points) to 45 s (50 k-points, spin-polarised) on 4 vCPUs (Intel Xeon), summing to 84 s.", "Our DFT code, r²SCAN+rVV10 relaxation (8 atoms, 50 k-points, 9 steps): 2.5 min on 4 vCPUs (Intel Xeon).", "Our DFT code, r²SCAN+rVV10 single point with band energies, 2 runs (8 atoms, 50 k-points): 20 s (bands at 3 k-points) and 32 s (bands at 45 k-points) on 4 vCPUs (Intel Xeon).", "Our DFT code, r²SCAN+rVV10+SOC single point with band energies (8 atoms, 50 k-points, bands at 6 k-points): 95 s on 4 vCPUs (Intel Xeon).", "Our DFT code, r²SCAN+rVV10+SOC single point with band energies (8 atoms, 50 k-points, with a search for the band edges over many further k-points): 87 s on 16 vCPUs (Intel Xeon).", "Together these used 49 vCPU-minutes."]}}